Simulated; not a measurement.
{"formula": "C17H14N2O4", "space_group": "P-1", "property": "orbital make-up of the electronic states", "method": {"name": "r²SCAN+rVV10, with Löwdin's projections of the states", "program": "our DFT code", "known_error": "In our tests on 61 crystals, our DFT code and VASP agreed within 0.05 eV on a centre and 1 point on a share nine times in ten, but another choice of orbitals often changes a share by 10 to 60% of itself, and typically moves a centre by 0.1 eV, or by 0.3 for an early metal's d and 0.7 for a metal's p."}, "notes": ["Our DFT code projects the states on free atoms' orbitals, made orthogonal by Löwdin's method, and our own script averages over energy, so counts and shares are approximate.", "A shell's centre is the mean energy of the middle 80% of its filled states, over all its element's atoms, and its marks are the means around their 10% and 90% points. Its count includes its share of the bonds, so a formally empty shell has one too.", "What a shell has below the lowest energy that is counted, as in the 2s bands of N, O and F, is left out, so its count can be short.", "Energies are from the valence-band top, and states are counted down to −12 eV. A shell may have gaps between its marks, so its centre is a mean and needn't be a level. Weight in a distant band can pull a mark far out, and the centre too.", "The shares of the highest filled and the lowest empty state are means over any states that are degenerate with them. Those within 0.3 eV can differ, since a flatter band nearby can outweigh that state.", "The rest of the states lies in shells that aren't named, such as most elements' outer s, or in no orbital, as between the atoms.", "The remaining notes are on the crystal's structure and ground state.", "In a crystal of molecules, the gap in r²SCAN+rVV10 was typically 35 to 45% narrower than by G₀W₀ in our tests."], "values": {"filled_shells": {"C 2p": {"electrons_per_atom": 2.7, "centre_eV": -5.07, "lower_mark_eV": -9.4, "upper_mark_eV": -1.3}, "H 1s": {"electrons_per_atom": 0.6, "centre_eV": -6.3, "lower_mark_eV": -10.0, "upper_mark_eV": -3.4}, "O 2p": {"electrons_per_atom": 4.7, "centre_eV": -3.73, "lower_mark_eV": -8.4, "upper_mark_eV": -0.7}, "N 2p": {"electrons_per_atom": 2.8, "centre_eV": -5.3, "lower_mark_eV": -9.5, "upper_mark_eV": -1.3}}, "shares_within_0.3_eV_of_the_valence_band_top_percent": {"C 2p": 65, "O 2p": 31, "N 2p": 2, "the rest": 1}, "shares_within_0.3_eV_of_the_conduction_band_bottom_percent": {"C 2p": 62, "N 2p": 25, "O 2p": 9, "the rest": 3}, "shares_of_the_highest_filled_state_percent": {"C 2p": 68, "O 2p": 29, "N 2p": 2, "the rest": 1}, "shares_of_the_lowest_empty_state_percent": {"C 2p": 62, "N 2p": 25, "O 2p": 10, "the rest": 4}}, "structure": {"cell": {"a": 6.339, "b": 7.086, "c": 15.904, "alpha": 86.34, "beta": 79.4, "gamma": 70.94}, "sites": [["C", "2i", 0.017, 0.438, 0.1637], ["C", "2i", 0.0669, 0.2578, 0.4454], ["C", "2i", 0.0921, 0.97, 0.6415], ["C", "2i", 0.0935, 0.6395, 0.8873], ["C", "2i", 0.0945, 0.4843, 0.7564], ["C", "2i", 0.116, 0.0552, 0.3231], ["C", "2i", 0.1404, 0.8934, 0.1847], ["C", "2i", 0.1964, 0.1702, 0.3696], ["C", "2i", 0.2131, 0.8732, 0.5662], ["C", "2i", 0.2405, 0.9711, 0.2394], ["C", "2i", 0.2539, 0.8211, 0.1052], ["C", "2i", 0.3158, 0.638, 0.8569], ["C", "2i", 0.3162, 0.4827, 0.7255], ["C", "2i", 0.4239, 0.5616, 0.7769], ["C", "2i", 0.43, 0.0989, 0.8723], ["C", "2i", 0.4376, 0.3898, 0.6422], ["C", "2i", 0.4613, 0.9719, 0.2079], ["H", "2i", -0.031, 0.8897, 0.2032], ["H", "2i", 0.0102, 0.4253, 0.7161], ["H", "2i", 0.1295, 0.3435, 0.4831], ["H", "2i", 0.1696, 0.2752, 0.0214], ["H", "2i", 0.161, 0.0676, 0.6692], ["H", "2i", 0.1898, 0.435, 0.1399], ["H", "2i", 0.1843, 0.7608, 0.06], ["H", "2i", 0.2618, 0.0975, 0.9004], ["H", "2i", 0.2828, 0.652, 0.441], ["H", "2i", 0.3559, 0.1974, 0.3475], ["H", "2i", 0.3768, 0.8868, 0.5376], ["H", "2i", 0.4001, 0.6938, 0.8983], ["H", "2i", 0.4032, 0.4418, 0.2465], ["H", "2i", 0.4476, 0.9706, 0.7545], ["O", "2i", -0.0055, 0.7181, 0.9647], ["O", "2i", 0.3685, 0.5749, 0.3842], ["O", "2i", 0.3668, 0.2866, 0.6027], ["O", "2i", 0.43, 0.2426, -0.0012], ["N", "2i", 0.1369, 0.7596, 0.5237], ["N", "2i", 0.4676, 0.8251, 0.0771]], "relaxed_in": "r²SCAN+rVV10", "starting_structure": "a measured one from the Crystallography Open Database"}, "ground_state": {"method": "r²SCAN+rVV10", "program": "our DFT code", "energy_above_hull_meV_per_atom": 243, "magnetic_order": "none"}, "notes_on_the_results": {"notes": ["The remaining notes are on the crystal's structure and ground state.", "Its volume ends 7% smaller than in the measured structure from which it began. The calculation leaves out thermal and zero-point expansion."]}, "run_times": {"this_property": ["Our DFT code, r²SCAN+rVV10 single point with density of states (74 atoms, 60 k-points, 360-point k-mesh for the density of states): 3.9 min on 16 vCPUs (AMD EPYC)."]}}